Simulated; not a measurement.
{"formula": "ZnFe2O4", "space_group": "P3m1", "property": "band gap", "method": {"name": "HSE06, without phonons or spin–orbit coupling", "program": "dft", "known_error": "In our tests on 44 magnetic insulators of 3d metals, HSE06 missed the measured gap, mostly an edge of absorption, by 0.7 eV on average, and was usually too wide."}, "notes": ["The least direct gap is taken within one spin.", "Excitations within a partly filled d shell can absorb light far below this gap.", "The remaining notes are on the crystal's structure and ground state.", "r²SCAN+U can choose the wrong magnetic order, or give one to a crystal that really has none."], "structure": {"cell": {"a": 5.971, "c": 14.626}, "sites": [["Zn", "1a", 0, 0, 0], ["Zn", "1a", 0, 0, 0.2496], ["Zn", "1a", 0, 0, 0.623], ["Zn", "1b", "1/3", "2/3", 0.3355], ["Zn", "1b", "1/3", "2/3", 0.58], ["Zn", "1c", "2/3", "1/3", 0.917], ["Fe", "1b", "1/3", "2/3", 0.9597], ["Fe", "1c", "2/3", "1/3", 0.2935], ["Fe", "1c", "2/3", "1/3", 0.6682], ["Fe", "3d", 0.1671, 0.8329, 0.7913], ["Fe", "3d", 0.5002, 0.4998, 0.1258], ["Fe", "3d", 0.8352, 0.1648, 0.4594], ["O", "1a", 0, 0, 0.3841], ["O", "1a", 0, 0, 0.8636], ["O", "1b", "1/3", "2/3", 0.1995], ["O", "1b", "1/3", "2/3", 0.7173], ["O", "1c", "2/3", "1/3", 0.0514], ["O", "1c", "2/3", "1/3", 0.5385], ["O", "3d", 0.156, 0.844, 0.5354], ["O", "3d", 0.1796, 0.8204, 0.045], ["O", "3d", 0.4858, 0.5142, 0.8719], ["O", "3d", 0.5142, 0.4858, 0.3792], ["O", "3d", 0.8195, 0.1805, 0.2053], ["O", "3d", 0.8388, 0.1612, 0.7143]], "relaxed_in": "r²SCAN+U (U = 2.5 eV on Fe)", "starting_structure": "a calculated one from the Materials Project"}, "values": {"band_gap_eV": 2.67, "gap_type": "between opposite spins", "valence_top_at": "A", "conduction_bottom_at": "Γ", "least_direct_gap_eV": 2.74, "least_direct_gap_at": "Γ", "sizes_of_the_largest_moments_within_atomic_spheres_μB": {"Fe": 4.05, "O": 0.31}}, "measured": ["Measured on ZnFe2O4 (Fd-3m): band gap 1.88 eV.", "Measured on ZnFe2O4 (spinel, Fd-3m): optical gap 1.9 eV (bulk).", "Measured on ZnFe2O4 (phase not stated): optical gap 1.9 eV (absorption edge at 653 nm).", "Measured on ZnFe2O4 (Fd-3m): ordered moment 4 μB (for Fe, 4.2 K).", "Measured on ZnFe2O4 (spinel, Fd-3m): ordered moment 4 μB (for Fe, extrapolated to 0 K).", "Measured on ZnFe2O4 (spinel, Fd-3m): smallest direct gap 2.3 eV (optical)."], "ground_state": {"method": "r²SCAN+U", "program": "dft", "energy_above_hull_meV_per_atom": 5, "band_gap_eV": 1.71, "magnetic_order": "ferrimagnetic"}, "notes_on_the_results": {"notes": ["The valence top is in the majority spin, and the conduction bottom in the other.", "At their nearest, the two edges' k-points lie 0.21 Å⁻¹ apart."]}, "run_times": {"this_property": ["HSE06 single point with band energies (42 atoms, 36 k-points, bands at 4 k-points, spin-polarised): 2.7 min on 32 vCPUs (Intel Xeon)."]}}